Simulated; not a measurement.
{"formula": "YCr2Si2", "space_group": "I4/mmm", "property": "magnetic moments under pressure", "method": {"name": "r²SCAN, from cells of slightly less and more volume with the shape and atoms relaxed, at 0 K", "program": "dft", "known_error": "In our tests of r²SCAN on three strongly magnetic metals, the net moment's fall with pressure was within 12% of the measured one in two of them, but three times too small in YFe₂, and in 29 crystals whose d ln m/d ln V was 1 or more, another meta-GGA found no magnetic order in half, and typically differed by a factor of two in the rest."}, "notes": ["r²SCAN can give V, Cr or Mn moments that are too large, or that the real metal lacks, and may then make it far too soft. In one test, on ten metals in which a third or more of the atoms were of those elements and had at least 1 μB, three bulk moduli were 24 to 43% below the measured ones, and the rest within 18%.", "The remaining notes are on the crystal's structure and ground state.", "r²SCAN can give a metal moments that are too large, or that the real one lacks, and can choose the wrong order.", "r²SCAN's large moments on Cr made several metals' volumes over 5% too large in our tests."], "structure": {"cell": {"a": 3.981, "c": 10.702}, "sites": [["Y", "2a", 0, 0, 0], ["Cr", "4d", 0, 0.5, 0.25], ["Si", "4e", 0, 0, 0.3886]], "relaxed_in": "r²SCAN", "starting_structure": "a calculated one from the Materials Project"}, "values": {"log_moment_slope_with_log_volume": 1.07, "hydrostatic_bulk_modulus_GPa": 100}, "ground_state": {"method": "r²SCAN", "program": "dft", "energy_above_hull_meV_per_atom": 0, "magnetic_order": "antiferromagnetic"}, "notes_on_the_results": {"notes": ["With 2% less and more volume (steps of 0.02 in ln V), and the shape and atoms relaxed, in the same magnetic order, the pressure changes by +2.09 and −1.93 GPa, which is a bulk modulus of 100 GPa. Each 1% of volume changes a by 0.37% and c by 0.27%.", "The integral of the spin density's size, which is 1.42 μB per atom, changes by −2.20% when squeezed and by +2.08% when stretched, so d ln m/d ln V is 1.07."]}, "run_times": {"this_property": ["r²SCAN relaxation in a fixed cell, 5 runs (5 atoms, 972 k-points, spin-polarised): from 8 s (1 step) to 14 s (3 steps) on 16 vCPUs (AMD EPYC), summing to 53 s."]}}